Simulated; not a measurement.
{"formula": "Na3In3RuO8", "space_group": "R-3m", "property": "Bader charges", "method": {"name": "r²SCAN, with Bader's analysis of the density", "program": "our DFT code", "known_error": "In our tests on over 100 crystals, our DFT code's and VASP's mean charges of an element differed by 0.01 e in the median, and by about 0.3 e at most, in perchlorates, where our DFT code's match a calculation with all the electrons."}, "notes": ["Sites are numbered by element in the order of the structure's list, and are given only where an element's atoms differ by 0.05 e or more.", "A Bader charge is not an oxidation state: in a salt it's usually smaller, and in an alloy it also counts how the atoms share the space.", "Our own script averages the atoms' charges, and gives any maximum of the density on a bond between two like atoms of a non-metal or metalloid to those atoms.", "The remaining notes are on the crystal's structure and ground state.", "r²SCAN can choose the wrong magnetic order, or give one to a crystal that really has none."], "caution": "The crystal's structure or ground state is in some doubt; see the notes after the results.", "values": {"mean_charges_e": {"Na": 0.88, "In": 1.89, "Ru": 1.81, "O": -1.26}, "charges_of_unlike_sites_e": {"O1": -1.35, "O2": -1.23}, "mean_basin_volumes_Å3": {"Na": 8.2, "In": 12.2, "Ru": 11.0, "O": 15.0}}, "structure": {"cell": {"a": 6.415, "c": 16.302}, "sites": [["Na", "9d", 0.5, 0, 0.5], ["In", "9e", 0.5, 0, 0], ["Ru", "3a", 0, 0, 0], ["O", "6c", 0, 0, 0.2628], ["O", "18h", 0.1542, 0.8458, 0.0664]], "relaxed_in": "r²SCAN", "starting_structure": "a calculated one from the Alexandria database"}, "ground_state": {"method": "r²SCAN", "program": "our DFT code", "energy_above_hull_meV_per_atom": 34, "magnetic_order": "antiferromagnetic"}, "notes_on_the_results": {"notes": ["The remaining notes are on the crystal's structure and ground state.", "In its magnetic order, a distortion strains the crystal by up to 0.6% and shifts atoms by up to 0.05 Å, which is averaged out in the structure that is given.", "Without a U, the gap in r²SCAN of a compound with moments on an open d shell can be several times too narrow.", "The ground state leaves out spin–orbit coupling, which is strong on Ru, and can change or remove the moments, and with them the order and any gap."]}, "run_times": {"this_property": ["Our DFT code, r²SCAN single point with Bader charges (30 atoms, 96 k-points, spin-polarised): 74 s on 16 vCPUs (Intel Xeon)."]}}